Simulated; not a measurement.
{"film": "amorphous In–Ga–Zn oxide (In:Ga:Zn = 5:1:3)", "defect": "an added O₂ molecule", "series": "O₂ molecules in amorphous In–Ga–Zn oxide (In:Ga:Zn = 5:1:3), from site to site", "method": "Plane-wave PAW DFT in our DFT code, at the one k-point (¼, ¼, ¼) and at the film's own fixed lattice. r²SCAN found the structures, with the middle of a smooth cutoff at 330 eV in the searches and then at 540 eV. HSE06, DD-PBE0 and HISS are single points at those structures, at 510 eV. DD-PBE0 has 1/ε∞ = 0.255 of exact exchange, by the film's calculated ε∞, and HISS is a double range-separated hybrid. An even number of electrons was relaxed without spin, and then tested for a lower magnetic state in r²SCAN, but not in the hybrids. \"HSE06, relaxed\" is no single point, but has each structure converged again in HSE06. At each charge DFT relaxed starting structures about the site. Where a first round of those gave a form of the wanted sort, with an even number of electrons, a learned potential proposed more. The lowest form of that sort was taken, which needn't be the lowest in the cell. Where hops were searched, it then settled, step by step, into any lower minimum that it reaches with its charge kept, either over less than 0.2 eV or, if that minimum is no hop away, by a way no higher than its lowest hop. The film wasn't annealed about it. The two added O stay bonded: as a molecule at 0, a superoxide at −1 and a peroxide at −2. Unlike other even forms, the molecule was relaxed with spin, as a triplet, and has to keep at least 1.4 of its spin of 2 on its own atoms. Two separate added O may lie lower, and so may the charge −4, as two oxide ions. The first starts lay within about 3.5 Å of the chosen O, and were followed wherever they relaxed to. No dispersion correction was added, which would lower a molecule's energy in the film. Its turning and rattling are treated as harmonic vibrations, which is crude in a wide void. A formation energy has the Fermi level at the same method's conduction edge, counts O from ½O₂ at rest, and has Kumagai and Oba's correction for a charge's images. A level (q/q′) is the Fermi level at which those charges' lowest forms tie. Unless they say otherwise, levels are counted from the same method's conduction edge in the perfect cell, with its atoms at rest, so a positive one is in the band. The valence edge is that cell's highest filled level, and a level under it means that the holes would rather be in the band. Two charges' forms may lie at different places, and what is calculated from both then includes the energy of that move. The edges are from a 2×2×2 mesh through Γ. Electrons that spread over more than a quarter of the atoms are the band's, and give no value. Atoms' charges and spins, lengths and harmonic wavenumbers are r²SCAN's, the last with all but the defect's own atoms held. A free energy adds the ideal gases, those atoms' modes and an O₂'s spin states, less the chosen O's three modes for each O of the film that those atoms include or replace, and no other change in the film's vibrations or edges. To see whether the glass itself had relaxed, each of r²SCAN's forms was undone and relaxed, which can miss a gain. A form one hop away wasn't, and may include one. It's the end of a hop that was recorded, and others may end lower. In, Ga and Zn count as bonded to O, F or N within 2.65, 2.35 and 2.5 Å, and to Cl within 0.35 more. Two anions are bonded within 2.1 Å, or 2.3 with Cl. A metal's count of O leaves out an added O₂. Its bond to O is broken or made if it passes that length by 0.15 Å on both sides. Coordinates are in Å from the middle of the defect's anions, or from the O that has most of a lone hole, as are a form's distances to the chosen site and to other forms. The film's change leaves out any atom that is added or taken out, with its bonds.", "film's_making": "The film is modelled by 6 cubic, periodic and stoichiometric cells of 168 atoms, with no surface and no hydrogen of their own. A learned potential cooled each from a melt, at 10 K/ps from 1,900 to 700 K, at no pressure. 2 more of this film's cells were dropped for beginning to crystallise. r²SCAN relaxed the cells to zero pressure, though a cube keeps a shear stress of about 1 GPa, and aged them: it put a vacancy (neutral, and +2) or a proton at each O, or a hydride beside each metal atom, relaxed, undid that and relaxed again, and kept any form that was over 0.04 eV lower with no O–O or metal–metal bond. A wider search can still find lower ones. A sputtered or ALD film isn't made so, and its structure may differ.", "known_errors": "At 30 sites of ten such defects in three compositions, r²SCAN's search was repeated with up to twice the starts and other random shakes. Of their 55 forms, 51 kept their energy within 0.05 eV. The other four differed by 0.3 to 0.5 eV (20 to 35% of r²SCAN's mean gap), two each way, so a search can miss a lower form. In cells four times as large, relaxed again in r²SCAN at the lower cutoff and with no new search, 55 formation energies moved by 0.13 eV, and 39 levels by 0.12 (root mean squares; both about 9% of that gap). Those of charged added O, of two holes and of two trapped electrons moved by up to 0.5. At the same structures, 16 r²SCAN levels differed in VASP by 0.04 eV, and 47 formation energies by 0.08 (root mean squares; 3 and 6% of that gap). From each method's conduction edge, 27 two-electron levels of added O, and of N, F or Cl in an O's place, lay on average 0.60 eV higher in r²SCAN than in the RPA with G₀W₀'s edge, and 0.42 higher in HSE06 (20 and 14% of G₀W₀'s gap). DD-PBE0's and HISS's differed from the RPA's by 2 and 4% of it (root mean squares).", "lab_check": "No energy or level of this defect in an amorphous film was compared with a measurement, so those and their trends with composition are unchecked. We found no sound measured energy of a peroxide of In, Ga or Zn. In crystals, the enthalpies of making Li₂O₂, SrO₂ and BaO₂ from their metals' oxides and O₂ were compared with measured ones, at 298 K and with r²SCAN's harmonic modes. HSE06's were too high by 0.29 eV for each added O (a root mean square; 49% of their size), which misses our bar of 0.2 eV, DD-PBE0's by 49%, HISS's by 41% and r²SCAN's by 27%. HSE06's changes between metals were off by 17% of the measured changes, within our bar of 50%. HSE06's gap of amorphous InGaZnO₄ is 21% under measured ones, and DD-PBE0's and HISS's are 8 to 9% over.", "cell": {"atoms": "In40 Ga8 Zn24 O96", "side_Å": 12.96, "film's_density_g/cm³": 6.31}, "site": "cell 3, site 89, an O that was chosen beside its cell's widest void", "cell's_gap_eV": {"r²SCAN": 0.97, "HSE06": 2.04, "DD-PBE0": 2.78, "HISS": 2.94, "HSE06, relaxed": 2.08}, "calculated_static_permittivity_in_the_correction": 14.3, "charges": [{"charge": "0", "starting_structures": "28, of which 8 shared their charge with a band, or had another spin on the molecule", "it_is": "a triplet O₂ molecule", "bonds": ["O–O at 1.227 Å"], "its_anions": [{"atom": "O", "its_metals_(and_how_many_O_each_has)": "Zn at 2.47 Å (4 O), In at 2.64 Å (5 O)", "Bader_charge_e": -0.11, "spin": 0.83}, {"atom": "O", "its_metals_(and_how_many_O_each_has)": "Zn at 2.40 Å (4 O)", "Bader_charge_e": -0.18, "spin": 0.78}], "from_the_chosen_site_Å": 2.16, "film's_change": {"furthest_move": "O by 0.53 Å", "move_over_0.5_Å": "1 O", "bonds_broken": "1 In–O"}, "atoms_within_3.5_Å_xyz": "O 0.25 -0.05 0.56; O -0.25 0.05 -0.56; O -2.50 0.19 0.46; O 2.14 0.87 -1.18; O 1.85 -1.94 0.00; Zn -2.36 -1.02 -0.93; Ga 0.91 0.90 -2.56; In -1.61 0.40 2.37; Zn 0.89 -2.10 1.79; In -0.81 2.76 -0.43; O -0.85 2.31 1.61; O -1.15 -2.40 -1.62; O 1.13 0.51 2.88; O -1.03 -1.67 2.49; In 0.98 -2.46 -1.77; O -0.52 2.13 -2.36; O 0.51 -0.80 -3.13; Ga 3.24 -0.60 -0.68", "its_own_atoms'_wavenumbers_cm⁻¹": [1387, 301, 236, 190, 167, 134], "formation_energy_eV": {"r²SCAN": 1.26, "HSE06": 1.86, "DD-PBE0": 1.85, "HISS": 1.83, "HSE06, relaxed": 1.81}, "to_add_for_a_free_energy_eV": {"against": "0.2 bar of O₂", "100 °C": 0.67, "250 °C": 0.92}}, {"charge": "−1", "starting_structures": "14, of which 1 shared their charge with a band, or had another spin on the molecule", "it_is": "a superoxide ion", "bonds": ["O–O at 1.337 Å"], "its_anions": [{"atom": "O", "its_metals_(and_how_many_O_each_has)": "In at 2.27 Å (4 O), In at 2.35 Å (5 O)", "Bader_charge_e": -0.42, "spin": 0.42}, {"atom": "O", "its_metals_(and_how_many_O_each_has)": "Zn at 2.11 Å (3 O), Zn at 2.29 Å (4 O)", "Bader_charge_e": -0.42, "spin": 0.43}], "from_the_chosen_site_Å": 3.35, "film's_change": {"furthest_move": "O by 1.81 Å", "move_over_0.5_Å": "3 O", "bonds_broken": "1 In–O and 1 Zn–O", "bonds_made": "3 In–O"}, "its_own_atoms'_wavenumbers_cm⁻¹": [1119, 432, 340, 245, 213, 184], "formation_energy_eV": {"r²SCAN": 0.48, "HSE06": 0.85, "DD-PBE0": 0.51, "HISS": 0.32, "HSE06, relaxed": 0.8}, "of_which_the_images'_correction_in_r²SCAN_eV": 0.05, "to_add_for_a_free_energy_eV": {"against": "0.2 bar of O₂", "100 °C": 0.72}}, {"charge": "−2", "starting_structures": "40", "it_is": "a peroxide ion", "bonds": ["O–O at 1.488 Å"], "its_anions": [{"atom": "O", "its_metals_(and_how_many_O_each_has)": "In at 2.14 Å (4 O), In at 2.20 Å (5 O)", "Bader_charge_e": -0.7}, {"atom": "O", "its_metals_(and_how_many_O_each_has)": "Zn at 1.97 Å (3 O), Zn at 2.06 Å (4 O), In at 2.59 Å (4 O)", "Bader_charge_e": -0.72}], "from_the_chosen_site_Å": 3.37, "film's_change": {"furthest_move": "O by 1.81 Å", "move_over_0.5_Å": "2 O and 1 Zn", "bonds_broken": "1 In–O and 1 Zn–O", "bonds_made": "3 In–O"}, "atoms_within_3.5_Å_xyz": "O 0.03 -0.62 -0.41; O -0.03 0.62 0.41; Zn -1.61 1.48 -0.39; In 1.74 0.18 -1.42; Zn 1.34 0.34 1.92; In -1.94 -1.28 -1.13; O 2.73 0.49 0.35; O -2.85 0.04 0.36; O -2.03 0.68 -2.08; O 0.81 1.81 -2.34; Zn -2.14 -0.06 2.21; O -0.53 0.85 3.00; O -1.47 -1.84 2.14; O 1.53 -2.78 -0.42; O 1.42 -1.60 2.42; O -1.51 3.05 0.61; O -0.64 -2.50 -2.33", "its_own_atoms'_wavenumbers_cm⁻¹": [884, 511, 479, 272, 249, 186], "highest_filled_Kohn–Sham_level,_where_it's_over_the_valence_edge_and_lies_at_the_defect,_from_the_conduction_edge_eV": {"r²SCAN": -0.25, "HSE06": -1.37, "DD-PBE0": -2.12, "HISS": -2.38, "HSE06, relaxed": -1.33}, "formation_energy_eV": {"r²SCAN": 0.34, "HSE06": 0.49, "DD-PBE0": -0.17, "HISS": -0.51, "HSE06, relaxed": 0.4}, "of_which_the_images'_correction_in_r²SCAN_eV": 0.31, "to_add_for_a_free_energy_eV": {"against": "0.2 bar of O₂", "100 °C": 0.75}}], "between_the_charges'_forms_in_r²SCAN_Å": {"0 and −1": 2.6, "0 and −2": 2.6, "−1 and −2": 0.1}, "levels_from_the_conduction_edge_eV": {"(0/−2)": {"r²SCAN": -0.46, "HSE06": -0.68, "DD-PBE0": -1.01, "HISS": -1.17, "HSE06, relaxed": -0.71}, "(0/−1)": {"r²SCAN": -0.78, "HSE06": -1.01, "DD-PBE0": -1.34, "HISS": -1.51, "HSE06, relaxed": -1.01}, "(−1/−2)": {"r²SCAN": -0.14, "HSE06": -0.36, "DD-PBE0": -0.68, "HISS": -0.83, "HSE06, relaxed": -0.4}}, "correlation_energy_U,_the_second_electron's_level_less_the_first's_eV": {"r²SCAN": 0.64, "HSE06": 0.65, "DD-PBE0": 0.65, "HISS": 0.68, "HSE06, relaxed": 0.61}, "stablest_of_these_charges_at_the_conduction_edge,_before_any_hop": {"r²SCAN": "−2", "HSE06": "−2", "DD-PBE0": "−2", "HISS": "−2", "HSE06, relaxed": "−2"}, "those_methods_agree_on_it": true, "notes": ["At charge −1, the film doesn't go back once the defect is undone, but in r²SCAN stays 0.23 eV over where it began.", "At charge −2, in r²SCAN, the highest filled level lies over the conduction edge or within 0.3 eV of it, so in a larger cell the band may take its electrons."], "note_on_the_runs": "A run of rough relaxations has up to four, with the time of all and the steps of the longest.", "run_times": ["rough r²SCAN relaxations of a search, in our DFT code, 8 runs (168 to 170 atoms): 79 to 1,645 s each on 8 vCPUs (AMD EPYC, Intel Xeon).", "rough r²SCAN relaxations of a search, in our DFT code, 29 runs (168 to 170 atoms): 96 to 2,087 s each on 4 vCPUs (AMD EPYC, Intel Xeon).", "relaxations with a learned potential, and not DFT, 2 runs (170 atoms): 7 s each on one shared H100.", "r²SCAN relaxation and single point, in our DFT code (170 atoms): 788 s on 16 vCPUs (AMD EPYC).", "single points in HSE06, DD-PBE0, HISS, with the search for lower states, in our DFT code, 3 runs (170 atoms): 38 to 254 s each on one H100.", "HSE06 relaxation and single point, in our DFT code, 3 runs (170 atoms): 23 to 93 s each on one H100.", "r²SCAN force constants by finite differences, in our DFT code, 4 runs (168 to 170 atoms): 357 to 2,382 s each on 8 vCPUs (Intel Xeon).", "r²SCAN relaxation and single point, in our DFT code, 4 runs (168 to 170 atoms): 267 to 439 s each on 8 vCPUs (AMD EPYC, Intel Xeon).", "the molecule O₂ in each method, in our DFT code (2 atoms): 43 s on one H200.", "single points in HSE06, DD-PBE0, HISS, with the search for lower states, in our DFT code (168 atoms): 52 s on one H200.", "HSE06 relaxation and single point, in our DFT code (168 atoms): 21 s on one H200.", "single points in r²SCAN, HSE06, DD-PBE0, HISS, with the search for lower states, in our DFT code (168 atoms): 120 s on one H200.", "single points in HSE06, with the search for lower states, in our DFT code (168 atoms): 35 s on one H200."]}